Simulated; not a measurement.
{"formula": "La3Au3Bi4", "space_group": "I-43d", "property": "point defect", "of": {"defect": "Ba on Au's site"}, "method": {"name": "HSE06 supercell at one k-point, with the atoms held where r²SCAN+rVV10 left them after a search in PBEsol, and corrected for its size", "program": "VASP 6.6.1, with our DFT code for the band gap and the permittivities, and pydefect 0.10.1 for the correction"}, "notes": ["Charges from +1 to −1 were calculated, in a supercell of 60 atoms whose images lie 10.3 Å apart. There, at one mean-value k-point, away from Γ, VASP relaxed ten defect structures with PBEsol, and then, with r²SCAN+rVV10, the best at each charge that the defect held. A relaxation stops, often at its first step in the second functional, once it is predicted to gain under 4 meV more in the first or 8 meV in the second, and that gain is counted. One that runs out of steps may have up to 50 meV left. The size correction (after Kumagai and Oba) uses a static permittivity of 34.", "Only the nearest neighbours are listed, so longer bonds may be left out.", "A shallow level's depth isn't the hybrid's own, since the model takes its mass and permittivity from the study in r²SCAN.", "The remaining notes are on the crystal's structure and ground state.", "The ground state's band edges weren't searched for again with spin–orbit coupling, so its gap with that may be too wide. The ground state's two gaps alone don't show whether spin–orbit coupling has inverted the bands.", "Without spin–orbit coupling, the gap in r²SCAN+rVV10 of a compound of Pb, Bi or Po can be far wider than the real one, as it is in PbTe and Bi₂Te₃.", "With spin–orbit coupling a gap in r²SCAN+rVV10 is usually too narrow, unless the bands are inverted, so it needn't be nearer the real one than the gap without."], "caution": "Some of these results are doubtful; see the notes after them.", "structure": {"cell": {"a": 10.334}, "sites": [["La", "12a", 0.375, 0, 0.25], ["Au", "12b", 0.875, 0, 0.25], ["Bi", "16c", 0.0874, 0.0874, 0.0874]], "relaxed_in": "r²SCAN+rVV10", "starting_structure": "a calculated one from the Materials Project"}, "values": {"host_band_gap_eV": 0.77, "stable_charges": [1, 0], "transition_levels": [{"charges": "+1/0", "above_valence_band_eV": 0.77, "below_conduction_band_eV": 0.0, "kind": "shallow donor"}]}, "ground_state": {"method": "r²SCAN+rVV10", "program": "our DFT code", "energy_above_hull_meV_per_atom": 0, "magnetic_order": "none"}, "notes_on_the_results": {"notes": ["VASP then ran HSE06 on three of the defect's structures and on the perfect cell, with the atoms held. Those are the states that were stable in r²SCAN or might become so, and the hybrid hasn't tested any other charge. The valence-band top is the perfect cell's highest level, moved by r²SCAN's step from its k-point to the true top, and the gap of 0.8 eV is HSE06's by our DFT code. These values leave out spin–orbit coupling, which narrows the ground state's gap by 0.20 eV.", "As the Fermi level rises through the gap, the defect's charge goes from +1 to 0. (+1/0) is shallow: no deeper state of its electron was found, and a hydrogen-like model with a calculated band mass of 0.21 free-electron masses binds it by under 0.01 eV. No negative state was found to be stable in the gap (though the crossing (+1/−1) lies only 0.18 eV inside the conduction band).", "Counting from the valence-band top, the study from r²SCAN+rVV10's energies, in the same gap, has (+1/0) shallow, under 0.01 eV from the conduction-band bottom by a hydrogen-like model.", "At a charge of +1, it has 4 Bi at 3.17 Å and 4 La at 3.38 to 3.42 Å, where Au had 4 Bi at 2.91 Å and 4 La at 3.16 Å.", "Much of the conduction-band bottom lies on La, whose 4f levels r²SCAN+rVV10 misplaces, so the defect's levels are less sure than usual. At a charge of −1 the extra electrons spread widely from each of the search's usual starting structures that settled in PBEsol, whose conduction band lies too low. So four distorted starting structures were relaxed again at a k-point where that band lies 0.14 eV higher. None gave a settled structure with those electrons localised in the gap. A DX centre isn't ruled out."], "on_the_method": {"known_error": "Twenty donors' levels were 0.13 eV from measured ones on average, but the eight deeper than 0.1 eV were 0.3 off and the worst 1.2."}}, "run_times": {"this_property": ["Our DFT code, r²SCAN single point, 2 runs (20 atoms): 20 s (3×3×3 k-mesh) and 44 s (5×5×5 k-mesh) on 4 vCPUs (AMD EPYC).", "Our DFT code, r²SCAN single point with band energies, 2 runs (20 atoms, 4×4×4 k-mesh): 18 s (bands at 20 k-points) and 32 s (bands at 28 k-points) on 16 vCPUs (AMD EPYC).", "Our DFT code, r²SCAN single point with band energies (20 atoms, 4×4×4 k-mesh, bands at 12 k-points): 56 s on 4 vCPUs (AMD EPYC).", "Our DFT code, HSE06 single point with band energies (20 atoms, 3×3×3 k-mesh, bands at 3 k-points): 4.8 min on 16 vCPUs (AMD EPYC).", "Our DFT code, r²SCAN single point with band energies (20 atoms, 32 k-points, bands at 4 k-points): 32 s on 4 vCPUs (AMD EPYC).", "Our DFT code, r²SCAN DFPT Γ-point phonons, permittivity and Born charges with their ground state (20 atoms, 5×5×5 k-mesh, further k-points of its own for the field's response): 5.3 min on 16 vCPUs (AMD EPYC).", "pydefect, finite-size charge corrections, 12 runs: 2 to 3 s each on 4 vCPUs, summing to 30 s.", "Its runs, timed or not, include those on the perfect crystal, and the semilocal search for the defect's structures."]}}